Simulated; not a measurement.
{"formula": "HoAu3", "space_group": "Pmmn", "property": "relaxed structure and ground state", "method": {"name": "r²SCAN+D3", "program": "our DFT code", "in_general": "The crystal is relaxed with density functional theory in our DFT code, a plane-wave PAW code, using r²SCAN+D3, with spin. That is r²SCAN, a meta-GGA functional, with the D3(BJ) correction for dispersion forces. DFT starts from a learned potential's guess (PET-MAD or PET-OMat) where that lies near the starting structure, and from the starting structure too where the guess goes far. A few collinear magnetic orders are tried wherever a moment survives, and the relaxation keeps the starting symmetry unless such an order lowers it. All this is at 0 K, for perfectly ordered crystals, without zero-point energy, spin–orbit coupling or a Hubbard U. D3 adds an attraction between pairs of atoms, whose strength goes by their elements and their numbers of neighbours. It is used with Becke–Johnson damping and without its three-body term. D4 has one, but its pair terms differ too, since they depend on charges and have other fitted numbers. In the binding between layers, chains or molecules, that difference outweighed the triples in about half of 38 crystals that we compared. For some elements the pairs' strength can change abruptly with the number of neighbours, which put steps of up to 75 meV per atom in the energies of their measured crystals as we scaled the cells. Such steps turned up with Cr, Mn, Fe, Co, Ni, Ge, Mo, Tc, Ru, Pd, In, Sn, W, Re, Tl and Pb, though seldom with some of them.", "caveats": ["Holding 4f in the core leaves false steps in formation energy. Beyond La's own error against measurement, our sesquioxides in plain r²SCAN are bound too weakly by 0.4 eV for each Pr, 0.25 for Nd and 0.1 for Sm, and too strongly by up to 0.1 for Tb to Er and 0.2 for Tm.", "The steps are smaller in alloys. The energy above competing phases mostly cancels these steps. A frozen 4f shell overstates the lanthanides' contraction. In our r²SCAN tests against measured cells, insulators' volumes were typically 2% too large with Pr or Nd and 1 to 2% too small with Dy to Tm, against 0.5% too large with Y, La or Lu.", "Our PAW files hold the 4f electrons of Ho in the core, as those of a trivalent ion, so its 4f moments and levels are left out unless a method treats that shell by name."]}, "notes": ["Ho is calculated as trivalent, with its 4f electrons held in the core, so their moment and levels are left out. Its PAW file is pslibrary's, regenerated by Quantum ESPRESSO 7.5's atomic code with an added f projector that was set by agreement with VASP.", "Holding 4f in the core leaves false steps in formation energy. Beyond La's own error against measurement, our sesquioxides in plain r²SCAN are bound too weakly by 0.4 eV for each Pr, 0.25 for Nd and 0.1 for Sm, and too strongly by up to 0.1 for Tb to Er and 0.2 for Tm. Gd's and Lu's, with 4f in the valence, are 0.15 and 0.2 too weak on that scale. The steps are smaller in alloys. The energy above competing phases mostly cancels these steps. A frozen 4f shell overstates the lanthanides' contraction. In our r²SCAN tests against measured cells, insulators' volumes were typically 2% too large with Pr or Nd and 1 to 2% too small with Dy to Tm, against 0.5% too large with Y, La or Lu."], "structure": {"origin_choice": 2, "cell": {"a": 4.963, "b": 6.065, "c": 5.079}, "sites": [["Ho", "2a", 0.25, 0.25, 0.1562], ["Au", "2b", 0.25, 0.75, 0.1659], ["Au", "4e", 0.25, -0.0059, 0.6614]], "relaxed_in": "r²SCAN+D3", "starting_structure": "a measured one from the Crystallography Open Database", "before_relaxation": {"space_group": "Pmmn", "origin_choice": 2, "cell": {"a": 4.966, "b": 6.06, "c": 5.086}, "sites": [["Ho", "2a", 0.25, 0.25, 0.155], ["Au", "2b", 0.25, 0.75, 0.155], ["Au", "4e", 0.25, 0, 0.655]]}}, "values": {"volume_Å3_per_atom": 19.11, "density_g_per_cm3": 16.42, "formation_energy_eV_per_atom": -0.79, "band_gap_eV": 0.0, "magnetic_order_without_4f_moments": "none"}, "measured": ["Measured at an unlisted temperature: a = 4.966 Å, b = 6.060 Å and c = 5.086 Å (McMasters et al., Journal of the Less Common Metals, 1971; COD 1510499). The relaxed volume is 0.1% smaller. In the measured cell, the relaxed fractional coordinates put every atom within 0.06 Å of its measured place."], "notes_on_the_results": {"notes": ["Relaxed HoAu₃: space group Pmmn, 8 atoms in the primitive cell, 19.11 Å³ per atom, 16.42 g/cm³", "Neighbours: Ho has 12 Au at 2.95 to 3.03 Å [anticuboctahedron]. Au1 has 8 Au (2 at 2.92, 2 at 2.96 and 4 at 3.06 Å) and 4 Ho (2 at 2.97 and 2 at 3.03 Å) [anticuboctahedron]. Au2 has 8 Au at 2.92 to 3.10 Å and 4 Ho (1 at 2.95, 1 at 3.00 and 2 at 3.03 Å) [anticuboctahedron].", "Formation energy: −0.790 eV per atom, from hcp Ho (space group P6_3/mmc, with weak ferromagnetic 5d moments in r²SCAN+D3) and fcc Au (space group Fm-3m).", "Magnetism: no moments. No lower state came from starting with parallel spins. Ho's 4f moment is left out, since its 4f electrons are held in the core.", "Band gap (r²SCAN+D3): none, so it is a metal. The density of states at the Fermi level, averaged over about 0.1 eV, is 0.31 per eV per atom."]}, "run_times": {"this_calculation": ["Our DFT code, r²SCAN+D3 single point, 5 runs (8 atoms): from 10 s (200 k-points, light settings) to 21 s (588 k-points) on 4 vCPUs (AMD EPYC), summing to 69 s.", "Our DFT code, r²SCAN+D3 relaxation, 2 runs (8 atoms, 6 steps): 5 s (240 k-points) and 13 s (588 k-points) on 16 vCPUs (AMD EPYC).", "Our DFT code, r²SCAN+D3 single point with band energies (8 atoms, 300 k-points, bands at 270 k-points): 8 s on 16 vCPUs (AMD EPYC).", "s-dftd3, D3 dispersion energies at several volumes (8 atoms): 1 s on 4 vCPUs (Intel Xeon).", "Together these used 12 vCPU-minutes."]}}